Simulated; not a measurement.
{"defect": "a vacancy of C", "place": "2.0 Å into the 4H-SiC from interface 1, 4H-SiC(1-100) under SiO₂", "stack": "SiO₂ on 4H-SiC(1-100)", "series": ["the C vacancy in a stack of SiO₂ on 4H-SiC(1-100), by its depth at interface 1, 4H-SiC(1-100) under SiO₂"], "model": "The clean cell has 265 atoms and is 12.3 × 10.1 Å in the plane. It repeats 13 Å of 4H-SiC and 12 Å of amorphous SiO₂, with no vacuum. In the plane the 4H-SiC has r²SCAN's lattice constant (a = 3.078 Å). The film is one small, fully bonded network of about 2.2 g/cm³, which stands in for the glass. Interface 1 has seven Si–O, four C–Si and three C–O bonds to the film. Interface 2 has seven Si–O, five C–Si and two C–O bonds to the film. The cell is one of 48 networks that were annealed by switching bonds under a model of springs, with four H atoms on chosen sorts of site. The learned potential PET-MAD relaxed the lowest, and r²SCAN chose among eight for a low energy, a clean gap, a small field in the channel and a usual density. The cell was aged until 47 anneals and pushes with PET-MAD proposed nothing that r²SCAN put 0.01 eV lower. r²SCAN then relaxed its atoms and its period. A real interface has many local structures, and this is only one.", "method": "Plane-wave PAW DFT in our DFT code, with waves that fade out about a cutoff of 510 eV and end at 561, the one k-point (¼, ¼, ¼) and 0.01 eV of Gaussian smearing. The meta-GGA r²SCAN and the screened hybrid HSE06 each relaxed all the atoms, at a fixed lattice. The learned potential PET-MAD, which knows no charge, relaxed 82 starts near this site and proposed 32 forms. Rough neutral single points, and then the relaxed states' orbitals, suggested which charges could be stable with the Fermi level between about -1.6 and 4.7 eV on HSE06's scale below. No charge past ±4 was tried, nor past ±2 in a cell that differs from the clean one only by an O atom or an added H. r²SCAN relaxed the likeliest forms, and some that were built by rule, with the charge +4, +3, +2, +1, 0, −1, −2, −3 or −4. In each charge that it held, it also relaxed any new form among the lowest two that another learned potential found from those forms and 32 or more distortions. That search had two rounds, whose starts and forms are counted together, repeats included. The second had more and other distortions, and handed up to twice as many forms to r²SCAN. HSE06 relaxed the lowest of them and further starts, with the charge +2, +1, 0, −1, −2 or −3. Each charge's lowest state was then solved again, in every functional, with a free spin and a search for lower electronic states. A charge counts only if it stays at the defect. Its periodic images are removed by this study's own solution of Komsa and Pasquarello's model, with a Gaussian charge and a fitted dipole between layers of calculated permittivity, lined up at the far atoms. As a check, HSE06 relaxed each state again in a cell of twice the area, without that search. A layer's band edges are calculated apart, in the same functional on a k-mesh, and lined up by the potential at its inner atoms. They are the bulk material's, and lack a thin layer's confinement, though a monolayer's are those of the lone sheet. A crystal's have r²SCAN's shift from spin–orbit coupling, which nothing else has, and a glass's lie in the tails of its bands. No energy has vibrations or temperature.", "known_errors": "Against 10 measured levels of dangling bonds at Si and SiC under SiO₂, HSE06 was 0.58 eV off on average (28% of the gap). That failed our check, as it did no better between like cases than predicting no change. On Si its +1/0 levels were on average 0.31 eV too low (28%), and its 0/−1 levels 0.13 eV too high (12%). On SiC those of a C adatom over a second-layer C, which may not be the measured centre, were 2.01 eV too high (62%). On the hollow site, which was tried afterwards, its +1/0 level was 0.43 eV too low (13%), and its 0/−1 level 0.92 eV too high (28%). Against 46 measured levels of main-group defects in bulk crystals, placed in the middle of such stacks' channels, HSE06 gave a value for 43, and was 0.13 eV off on average (7% of the gap). That missed our marks, but beat predicting no change between like cases. Against 24 measured levels of transition metals placed likewise, HSE06 was 0.18 eV off on average (13% of the gap). That passed our check. Against 9 measured levels in insulators, which are less surely assigned, HSE06 gave a value for 7, and was 0.54 eV off on average (8% of the insulator's calculated gap), mostly too low. That missed our marks, but beat predicting no change between like cases. Against 36 measured valence offsets at insulators, HSE06 was 0.73 eV off on average (36% of their size), mostly too low. That missed our marks, but beat predicting no change between like cases. HSE06's isotropic hyperfine couplings were a median of 22% from 9 measured ones. That missed our marks, but beat predicting no change between like cases. A 4×4 k-mesh moved r²SCAN's formation energies of seven defects by up to 0.03 eV (about 1%) in a stack on Si that is 12 Å wide, and a Si vacancy's by 0.18 eV (about 5%) in one of 11 Å. The search for forms had one round unless the method says two, and it can miss a lower one, above all in a glass. After one round, a harder search put some charge over 0.1 eV lower in r²SCAN in 18 of 70 random defects, by 0.55 eV on average (19% of those formation energies) and up to 1.3. After two, a third round did so in 8 of 50 others, by 0.47 eV on average (23% of those formation energies) and up to 1.0. A state with fewer than two unpaired electrons had our DFT code's light search for lower electronic states, and its standard one lowered none of 180 such states. In 139 defects, VASP's r²SCAN levels on the same structures differed by 0.02 eV on average (0.8% of the first layer's HSE06 gap).", "notes": ["In HSE06's charge +2 and +1 a neighbouring O has moved into the vacant site and left its own, which makes another defect. So a level between such a charge and another joins two different defects.", "In HSE06 these atoms have left their sites in the clean stack, by up to 3.3 Å: in charge +2, O228. The energies and levels of such a charge include that rearrangement."], "conventions": "Edges, levels and orbitals count from each functional's own valence edge of 4H-SiC, where that layer comes nearest to the defect. A formation energy has the Fermi level there, and exchanges atoms with graphite. A solid element has its r²SCAN structure, a dense k-mesh, and no spin unless it's Cr, Mn, Fe, Co or Ni. Atoms keep their numbers in the clean stack. The near atoms' places count from the defect's centre, with z across the layers. Each is at its periodic image nearest that, so a bond may cross the cell's edge. An IAO charge is an atom's charge in our DFT code's intrinsic atomic orbitals. A distortion includes any shift of whole layers against each other, which so small a cell can exaggerate.", "the_site_in_the_clean_stack_in_HSE06": {"atoms": [{"atom": "C130", "bonds_angstrom": ["Si 1.881", "Si 1.888", "Si 1.890", "Si 1.891"], "bond_angles_degrees": [108.7, 108.8, 108.8, 108.9, 109.0, 112.6], "iao_charge": -1.1}], "distances_between_its_neighbours_angstrom": [3.06, 3.06, 3.07, 3.07, 3.08, 3.14]}, "band_edges_eV": {"HSE06": {"4H-SiC": {"valence": 0.0, "conduction": 3.13}, "amorphous SiO₂": {"valence": -2.15, "conduction": 5.32}}, "HISS": {"4H-SiC": {"valence": 0.0, "conduction": 3.67}, "amorphous SiO₂": {"valence": -2.48, "conduction": 6.06}}, "TASK": {"4H-SiC": {"valence": 0.0, "conduction": 2.96}, "amorphous SiO₂": {"valence": -1.96, "conduction": 6.54}}, "r²SCAN": {"4H-SiC": {"valence": 0.0, "conduction": 2.6}, "amorphous SiO₂": {"valence": -1.73, "conduction": 4.64}}, "G₀W₀ from HSE06, in the bulk crystal, on HSE06's scale, with no like correction to the defect's levels": {"known_error": "G₀W₀'s edges aren't shown to be better than the hybrids'. It has no vertex terms or vibrations, its gap of Si is 1.41 eV, or 26% over the 1.12 measured at room temperature, and a start from r²SCAN made seven crystals' gaps 6 to 15% narrower.", "4H-SiC": {"valence": -0.68, "conduction": 3.01}}}, "lowest held charges as the Fermi level rises through the gap of 4H-SiC": {"HSE06": ["+2", "+1", "0", "−2"], "HISS": ["+2", "+1", "0", "−2"], "TASK": ["+2", "+1", "0", "−2"], "r²SCAN": ["+2", "+1", "0", "−1", "−2"]}, "charge_transition_levels": [{"charges": "+2/+1", "eV": {"HSE06": 1.53, "HISS": 1.82, "TASK": 1.28, "r²SCAN": 1.07}, "against 4H-SiC": {"in the gap": ["HSE06", "HISS", "TASK", "r²SCAN"]}, "in_HSE06": {"both_charges_can_be_the_lowest": true, "mass_weighted_distortion_angstrom_root_u": 14.0, "note": "The two charges differ in their bonds, so the distortion and any relaxation energy include that rebonding, which may have a barrier.", "from the edges of 4H-SiC, eV": {"over_valence": 1.53, "under_conduction": 1.61}, "from the edges of amorphous SiO₂, eV": {"over_valence": 3.68, "under_conduction": 3.79}, "at the fixed atoms of charge +2": {"vertical_level_eV": 2.13, "relaxation_energy_eV": 0.6}, "at the fixed atoms of charge +1": {"vertical_level_eV": 0.76, "relaxation_energy_eV": 0.77}, "eV in a cell of twice the area": 1.54}}, {"charges": "+1/0", "eV": {"HSE06": 1.99, "HISS": 2.51, "TASK": 1.6, "r²SCAN": 1.69}, "against 4H-SiC": {"in the gap": ["HSE06", "HISS", "TASK", "r²SCAN"]}, "in_HSE06": {"both_charges_can_be_the_lowest": true, "mass_weighted_distortion_angstrom_root_u": 15.2, "note": "The two charges differ in their bonds, so the distortion and any relaxation energy include that rebonding, which may have a barrier.", "from the edges of 4H-SiC, eV": {"over_valence": 1.99, "under_conduction": 1.15}, "from the edges of amorphous SiO₂, eV": {"over_valence": 4.14, "under_conduction": 3.33}, "at the fixed atoms of charge +1": {"vertical_level_eV": 2.94, "relaxation_energy_eV": 0.95}, "at the fixed atoms of charge 0": {"vertical_level_eV": 0.58, "relaxation_energy_eV": 1.41}, "eV in a cell of twice the area": 2.03}}, {"charges": "0/−1", "eV": {"HSE06": 2.9, "HISS": 3.28, "TASK": 2.74, "r²SCAN": 2.44}, "against 4H-SiC": {"in the gap": ["HSE06", "HISS", "TASK", "r²SCAN"]}, "in_HSE06": {"both_charges_can_be_the_lowest": false, "mass_weighted_distortion_angstrom_root_u": 3.3, "from the edges of 4H-SiC, eV": {"over_valence": 2.9, "under_conduction": 0.24}, "from the edges of amorphous SiO₂, eV": {"over_valence": 5.05, "under_conduction": 2.43}, "at the fixed atoms of charge 0": {"vertical_level_eV": 3.52, "relaxation_energy_eV": 0.62}, "at the fixed atoms of charge −1": {"vertical_level_eV": 2.08, "relaxation_energy_eV": 0.81}, "eV in a cell of twice the area": 2.83}}, {"charges": "0/−2", "eV": {"HSE06": 2.89, "HISS": 3.27, "TASK": 2.66, "r²SCAN": 2.48}, "against 4H-SiC": {"in the gap": ["HSE06", "HISS", "TASK", "r²SCAN"]}, "in_HSE06": {"both_charges_can_be_the_lowest": true, "mass_weighted_distortion_angstrom_root_u": 6.7, "note": "The two charges differ in their bonds, so the distortion and any relaxation energy include that rebonding, which may have a barrier.", "from the edges of 4H-SiC, eV": {"over_valence": 2.89, "under_conduction": 0.25}, "from the edges of amorphous SiO₂, eV": {"over_valence": 5.04, "under_conduction": 2.43}, "eV in a cell of twice the area": 2.85}}, {"charges": "−1/−2", "eV": {"HSE06": 2.88, "HISS": 3.26, "TASK": 2.58, "r²SCAN": 2.52}, "against 4H-SiC": {"in the gap": ["HSE06", "HISS", "TASK", "r²SCAN"]}, "in_HSE06": {"both_charges_can_be_the_lowest": false, "mass_weighted_distortion_angstrom_root_u": 3.7, "note": "The two charges differ in their bonds, so the distortion and any relaxation energy include that rebonding, which may have a barrier.", "from the edges of 4H-SiC, eV": {"over_valence": 2.88, "under_conduction": 0.25}, "from the edges of amorphous SiO₂, eV": {"over_valence": 5.03, "under_conduction": 2.44}, "at the fixed atoms of charge −1": {"vertical_level_eV": 3.69, "relaxation_energy_eV": 0.81}, "at the fixed atoms of charge −2": {"vertical_level_eV": 2.25, "relaxation_energy_eV": 0.63}, "eV in a cell of twice the area": 2.87}}], "U = E(q+1) + E(q−1) − 2E(q), in eV, by q": {"+1": {"HSE06": 0.46, "HISS": 0.69, "TASK": 0.32, "r²SCAN": 0.61}, "0": {"HSE06": 0.91, "HISS": 0.77, "TASK": 1.14, "r²SCAN": 0.75}, "−1": {"HSE06": -0.01, "HISS": -0.02, "TASK": -0.16, "r²SCAN": 0.08}, "−2": {"r²SCAN": 1.67}}, "charge_states": [{"charge": "+2", "formation_energy_eV": {"HSE06": 1.15, "HISS": 0.82, "r²SCAN": 1.98}, "in_HSE06": {"net_spin_moment_mu_B": 0, "atoms": [{"atom": "Si109", "bonds_angstrom": {"C101": 1.842, "C98": 1.843, "C111": 1.854, "O215": 1.9}, "bond_angles_degrees": [101.8, 107.9, 108.0, 110.9, 113.0, 114.6], "iao_charge": 1.19, "iao_charge_in_the_clean_stack": 1.06}, {"atom": "Si145", "bonds_angstrom": {"O228": 1.611, "C133": 1.81, "C147": 1.835, "O215": 1.896}, "bond_angles_degrees": [104.2, 104.6, 107.2, 107.8, 114.8, 117.5], "iao_charge": 1.41, "iao_charge_in_the_clean_stack": 1.28}, {"atom": "Si139", "bonds_angstrom": {"C136": 1.829, "C140": 1.864, "Si173": 2.521}, "bond_angles_degrees": [99.2, 110.9, 148.1], "iao_charge": 0.79, "iao_charge_in_the_clean_stack": 1.28}, {"atom": "Si129", "bonds_angstrom": {"C143": 1.828, "C107": 1.831, "O215": 1.897, "C138": 1.9}, "bond_angles_degrees": [103.3, 106.6, 109.6, 110.6, 111.0, 114.9], "iao_charge": 1.19, "iao_charge_in_the_clean_stack": 1.04}, {"atom": "O228", "bonds_angstrom": {"Si145": 1.611, "Si169": 1.643}, "bond_angles_degrees": [127.4], "iao_charge": -0.86, "iao_charge_in_the_clean_stack": -0.9}, {"atom": "Si169", "bonds_angstrom": {"O249": 1.607, "O230": 1.612, "O228": 1.643, "C143": 1.858}, "bond_angles_degrees": [99.8, 104.0, 104.1, 109.3, 116.5, 123.8], "iao_charge": 1.67, "iao_charge_in_the_clean_stack": 1.65}, {"atom": "O215", "bonds_angstrom": {"Si145": 1.896, "Si129": 1.897, "Si109": 1.9}, "bond_angles_degrees": [112.3, 112.4, 115.1], "iao_charge": -0.77, "iao_charge_in_the_clean_stack": -0.88}, {"atom": "Si173", "bonds_angstrom": {"O249": 1.603, "O231": 1.609, "C138": 1.897, "Si139": 2.521}, "bond_angles_degrees": [86.0, 104.0, 107.0, 117.3, 119.3, 123.0], "iao_charge": 1.35, "iao_charge_in_the_clean_stack": 1.66}], "distances_across_the_defect_angstrom": {"Si109–Si145": 3.15, "Si109–Si129": 3.16, "Si145–Si129": 3.2, "Si139–Si129": 3.36, "Si145–Si139": 3.5, "Si109–Si139": 3.55}, "new_bonds_angstrom": {"Si109–O215": 1.9, "Si129–O215": 1.9, "Si139–Si173": 2.52, "Si145–O228": 1.61, "Si169–O228": 1.64}, "broken_bonds_angstrom": {"Si139–O228": 3.69, "Si169–O215": 3.35, "Si173–O228": 3.42}, "largest_move_of_a_host_atom_angstrom": {"within 5 Å": 3.27, "beyond": 0.19}, "localised_orbitals": [{"eV": 1.9, "spin": "both", "filling": 0.0, "share_on_the_near_atoms": 0.69, "largest_shares": {"Si139": 0.33, "O215": 0.09}}], "included_correction_for_periodic_images_eV": 0.42, "near_atoms_angstrom": {"O215": [0.17, -0.1, -0.1], "Si109": [0.02, 0.6, -1.86], "Si145": [1.69, 0.59, 0.81], "Si129": [-0.01, -1.98, -0.05], "Si139": [-1.79, 0.58, 1.19], "O228": [1.67, -0.18, 2.23], "C147": [1.53, 2.41, 0.84], "C111": [-0.02, 2.45, -1.74], "C98": [-1.55, -0.04, -2.59], "C140": [-1.54, 2.42, 1.0], "C138": [-1.56, -2.45, 0.95], "C143": [1.51, -2.54, 0.79], "C101": [1.55, -0.04, -2.65], "C107": [-0.03, -2.55, -1.79], "C136": [-3.14, -0.01, 0.1], "C133": [3.16, -0.04, -0.02], "Si173": [-1.47, -1.49, 2.59], "Si169": [1.44, -1.79, 2.49], "O249": [-0.01, -1.75, 3.2], "O231": [-2.46, -1.77, 3.83], "O230": [2.43, -2.7, 3.37]}}, "change of HSE06's formation energy in a cell of twice the area, eV": -0.02, "higher_forms_without_the_electronic_search": {"HSE06": [{"eV_higher": 0.07, "net_spin_moment_mu_B": 0, "new_bonds_angstrom": {"Si109–O215": 1.89, "Si129–O215": 1.9, "Si139–O215": 1.9, "Si145–Si169": 2.58}, "broken_bonds_angstrom": {"Si145–O215": 2.46, "Si169–O215": 3.44}}], "r²SCAN": [{"eV_higher": 0.07, "net_spin_moment_mu_B": 0, "new_bonds_angstrom": {"Si109–O215": 1.89, "Si129–O215": 1.9, "Si139–O215": 1.9, "Si145–Si169": 2.58}, "broken_bonds_angstrom": {"Si145–O215": 2.47, "Si169–O215": 3.46}}, {"eV_higher": 0.72, "net_spin_moment_mu_B": 0}]}}, {"charge": "+1", "formation_energy_eV": {"HSE06": 2.68, "HISS": 2.64, "r²SCAN": 3.06}, "in_HSE06": {"net_spin_moment_mu_B": 1, "atoms": [{"atom": "Si109", "bonds_angstrom": {"O215": 1.822, "C98": 1.844, "C101": 1.856, "C111": 1.86}, "bond_angles_degrees": [99.3, 109.8, 110.4, 110.6, 112.1, 114.1], "iao_charge": 1.21, "iao_charge_in_the_clean_stack": 1.06}, {"atom": "Si145", "bonds_angstrom": {"C133": 1.867, "C147": 1.939, "Si169": 2.493}, "bond_angles_degrees": [97.1, 107.6, 150.3], "iao_charge": 0.45, "iao_charge_in_the_clean_stack": 1.28}, {"atom": "Si139", "bonds_angstrom": {"O228": 1.604, "C136": 1.82, "O215": 1.835, "C140": 1.838}, "bond_angles_degrees": [102.4, 105.7, 108.7, 110.7, 113.4, 115.3], "iao_charge": 1.42, "iao_charge_in_the_clean_stack": 1.28}, {"atom": "Si129", "bonds_angstrom": {"C107": 1.842, "C143": 1.844, "O215": 1.848, "C138": 1.883}, "bond_angles_degrees": [102.5, 105.1, 107.7, 110.4, 114.9, 116.3], "iao_charge": 1.2, "iao_charge_in_the_clean_stack": 1.04}, {"atom": "O215", "bonds_angstrom": {"Si109": 1.822, "Si139": 1.835, "Si129": 1.848}, "bond_angles_degrees": [115.6, 115.9, 117.6], "iao_charge": -0.8, "iao_charge_in_the_clean_stack": -0.88}, {"atom": "Si169", "bonds_angstrom": {"O249": 1.61, "O230": 1.642, "C143": 1.865, "Si145": 2.493}, "bond_angles_degrees": [93.0, 101.9, 102.7, 114.5, 116.0, 127.7], "iao_charge": 1.29, "iao_charge_in_the_clean_stack": 1.65}], "distances_across_the_defect_angstrom": {"Si109–Si139": 3.1, "Si109–Si129": 3.11, "Si139–Si129": 3.15, "Si145–Si129": 3.63, "Si145–Si139": 3.74, "Si109–Si145": 3.87}, "new_bonds_angstrom": {"Si109–O215": 1.82, "Si129–O215": 1.85, "Si139–O215": 1.84, "Si145–Si169": 2.49}, "broken_bonds_angstrom": {"Si145–O215": 2.93, "Si169–O215": 3.5}, "largest_move_of_a_host_atom_angstrom": {"within 5 Å": 3.22, "beyond": 0.14}, "hirshfeld_spins": {"Si145": 0.48}, "hyperfine_couplings_MHz": [{"atom": "Si145", "isotope": "Si-29", "isotropic": -275.1, "principal_values": [-419.6, -204.7, -200.8]}, {"atom": "Si154", "isotope": "Si-29", "isotropic": -45.6, "principal_values": [-46.9, -45.3, -44.5]}, {"atom": "C147", "isotope": "C-13", "isotropic": 20.8, "principal_values": [17.8, 18.3, 26.4]}, {"atom": "C133", "isotope": "C-13", "isotropic": 16.8, "principal_values": [12.6, 13.2, 24.6]}], "localised_orbitals": [{"eV": 1.07, "spin": "up", "filling": 1.0, "share_on_the_near_atoms": 0.66, "largest_shares": {"Si145": 0.42}}, {"eV": 2.8, "spin": "down", "filling": 0.0, "share_on_the_near_atoms": 0.56, "largest_shares": {"Si145": 0.28, "O215": 0.04}}, {"eV": 3.04, "spin": "up", "filling": 0.0, "share_on_the_near_atoms": 0.57, "largest_shares": {"Si145": 0.16, "Si169": 0.15, "C147": 0.06, "Si129": 0.06}}], "included_correction_for_periodic_images_eV": 0.1, "near_atoms_angstrom": {"O215": [-0.31, -0.11, -0.19], "Si139": [-1.63, 0.65, 0.82], "Si109": [-0.06, 0.6, -1.85], "Si129": [-0.08, -1.94, -0.06], "Si145": [2.07, 0.59, 1.39], "O228": [-1.5, 0.0, 2.28], "C143": [1.49, -2.48, 0.74], "C111": [-0.03, 2.45, -1.75], "C147": [1.56, 2.41, 0.92], "C101": [1.51, -0.04, -2.6], "C140": [-1.51, 2.48, 0.92], "C138": [-1.56, -2.46, 0.98], "C98": [-1.59, -0.03, -2.67], "C107": [-0.05, -2.55, -1.8], "C136": [-3.14, 0.01, 0.03], "C133": [3.2, -0.04, 0.04], "Si169": [1.51, -1.62, 2.4], "Si173": [-1.39, -1.59, 2.66], "O249": [0.12, -1.69, 3.2], "O230": [2.5, -2.59, 3.27]}}, "change of HSE06's formation energy in a cell of twice the area, eV": 0.0, "higher_forms_without_the_electronic_search": {"r²SCAN": [{"eV_higher": 0.58, "net_spin_moment_mu_B": 1}, {"eV_higher": 0.67, "net_spin_moment_mu_B": 1}, {"eV_higher": 0.73, "net_spin_moment_mu_B": 1, "new_bonds_angstrom": {"Si129–O215": 1.83, "Si139–O215": 1.86, "Si145–Si169": 2.52}, "broken_bonds_angstrom": {"Si169–O215": 2.92}}, {"eV_higher": 0.83, "net_spin_moment_mu_B": 1}]}}, {"charge": "0", "formation_energy_eV": {"HSE06": 4.67, "HISS": 5.15, "r²SCAN": 4.74}, "in_HSE06": {"net_spin_moment_mu_B": 0, "atoms": [{"atom": "Si109", "bonds_angstrom": {"C98": 1.868, "C111": 1.876, "C101": 1.996, "Si139": 2.617}, "bond_angles_degrees": [94.9, 94.9, 103.9, 105.6, 113.0, 143.6], "iao_charge": 0.71, "iao_charge_in_the_clean_stack": 1.06}, {"atom": "Si145", "bonds_angstrom": {"O215": 1.66, "C133": 1.842, "C147": 1.959}, "bond_angles_degrees": [99.8, 105.6, 114.9], "iao_charge": 0.99, "iao_charge_in_the_clean_stack": 1.28}, {"atom": "Si139", "bonds_angstrom": {"O228": 1.663, "C140": 1.853, "C136": 1.854, "Si109": 2.617}, "bond_angles_degrees": [99.7, 100.3, 105.0, 106.1, 114.2, 131.8], "iao_charge": 0.98, "iao_charge_in_the_clean_stack": 1.28}, {"atom": "Si129", "bonds_angstrom": {"C143": 1.852, "C107": 1.913, "C138": 1.972}, "bond_angles_degrees": [105.4, 108.9, 109.7], "iao_charge": 0.7, "iao_charge_in_the_clean_stack": 1.04}], "distances_across_the_defect_angstrom": {"Si109–Si139": 2.62, "Si145–Si129": 2.74, "Si109–Si129": 3.1, "Si139–Si129": 3.13, "Si109–Si145": 3.16, "Si145–Si139": 3.2}, "new_bonds_angstrom": {"Si109–Si139": 2.62}, "largest_move_of_a_host_atom_angstrom": {"within 5 Å": 0.5, "beyond": 0.2}, "localised_orbitals": [{"eV": 0.82, "spin": "both", "filling": 1.0, "share_on_the_near_atoms": 0.8, "largest_shares": {"Si145": 0.13, "Si139": 0.12, "Si129": 0.12, "Si109": 0.12}}, {"eV": 3.32, "spin": "both", "filling": 0.0, "share_on_the_near_atoms": 0.66, "largest_shares": {"Si145": 0.16, "Si129": 0.16, "C147": 0.06, "Si109": 0.06}}, {"eV": 3.66, "spin": "both", "filling": 0.0, "share_on_the_near_atoms": 0.41, "largest_shares": {"Si109": 0.11, "Si139": 0.05, "C101": 0.05, "Si145": 0.05}}], "included_correction_for_periodic_images_eV": 0.0, "near_atoms_angstrom": {"Si139": [-1.53, 0.71, 0.58], "Si109": [-0.21, 0.68, -1.67], "Si129": [0.16, -1.86, 0.06], "Si145": [1.63, 0.31, 0.87], "O228": [-1.21, 0.03, 2.07], "C147": [1.49, 2.26, 0.82], "C101": [1.45, 0.0, -2.55], "C138": [-1.49, -2.44, 0.97], "C107": [-0.01, -2.5, -1.74], "O215": [1.96, -0.33, 2.36], "C140": [-1.56, 2.54, 0.9], "C111": [-0.06, 2.55, -1.8], "C98": [-1.62, -0.01, -2.68], "C136": [-3.15, 0.01, 0.03], "C133": [3.2, -0.1, 0.0], "C143": [1.63, -2.67, 0.85], "Si173": [-1.3, -1.53, 2.6]}}, "change of HSE06's formation energy in a cell of twice the area, eV": 0.04, "higher_forms_without_the_electronic_search": {"r²SCAN": [{"eV_higher": 0.21, "net_spin_moment_mu_B": 0, "new_bonds_angstrom": {"Si109–O215": 1.66, "Si139–O215": 1.66, "Si145–Si169": 2.44}, "broken_bonds_angstrom": {"Si145–O215": 2.58, "Si169–O215": 4.1}}, {"eV_higher": 0.32, "net_spin_moment_mu_B": 0, "new_bonds_angstrom": {"Si109–O215": 1.82, "Si129–O215": 1.85, "Si139–O215": 1.84, "Si145–Si169": 2.5}, "broken_bonds_angstrom": {"Si145–O215": 3.15, "Si169–O215": 3.51}}, {"eV_higher": 0.38, "net_spin_moment_mu_B": 0, "new_bonds_angstrom": {"Si139–Si173": 2.42, "Si145–O228": 1.67}, "broken_bonds_angstrom": {"Si173–O228": 2.76}}, {"eV_higher": 0.49, "net_spin_moment_mu_B": 0}, {"eV_higher": 0.87, "net_spin_moment_mu_B": 0, "new_bonds_angstrom": {"Si109–Si139": 2.64, "Si129–Si141": 2.41, "C143–Si145": 1.92}, "broken_bonds_angstrom": {"Si141–C143": 3.17}}]}}, {"charge": "−1", "formation_energy_eV": {"HSE06": 7.57, "HISS": 8.43, "r²SCAN": 7.18}, "in_HSE06": {"net_spin_moment_mu_B": 1, "atoms": [{"atom": "Si109", "bonds_angstrom": {"C98": 1.933, "C111": 1.94, "C101": 2.06, "Si139": 2.443}, "bond_angles_degrees": [96.4, 96.5, 99.1, 99.8, 106.3, 153.4], "iao_charge": 0.67, "iao_charge_in_the_clean_stack": 1.06}, {"atom": "Si145", "bonds_angstrom": {"O215": 1.674, "C133": 1.855, "C147": 1.911}, "bond_angles_degrees": [98.4, 110.0, 113.8], "iao_charge": 0.89, "iao_charge_in_the_clean_stack": 1.28}, {"atom": "Si139", "bonds_angstrom": {"O228": 1.666, "C136": 1.869, "C140": 1.87, "Si109": 2.443}, "bond_angles_degrees": [103.1, 103.9, 103.9, 104.5, 114.2, 127.7], "iao_charge": 0.94, "iao_charge_in_the_clean_stack": 1.28}, {"atom": "Si129", "bonds_angstrom": {"C107": 1.888, "C143": 1.895, "C138": 1.97}, "bond_angles_degrees": [106.8, 107.4, 110.3], "iao_charge": 0.56, "iao_charge_in_the_clean_stack": 1.04}], "distances_across_the_defect_angstrom": {"Si109–Si139": 2.44, "Si109–Si129": 2.84, "Si109–Si145": 2.87, "Si145–Si129": 2.99, "Si139–Si129": 3.09, "Si145–Si139": 3.16}, "new_bonds_angstrom": {"Si109–Si139": 2.44}, "largest_move_of_a_host_atom_angstrom": {"within 5 Å": 0.51, "beyond": 0.21}, "hirshfeld_spins": {"Si145": 0.23, "Si129": 0.17, "Si109": 0.11, "C147": 0.06}, "hyperfine_couplings_MHz": [{"atom": "Si145", "isotope": "Si-29", "isotropic": -338.8, "principal_values": [-406.0, -306.5, -303.8]}, {"atom": "Si129", "isotope": "Si-29", "isotropic": -252.0, "principal_values": [-302.3, -227.2, -226.4]}, {"atom": "C147", "isotope": "C-13", "isotropic": 58.3, "principal_values": [51.9, 52.4, 70.8]}, {"atom": "C138", "isotope": "C-13", "isotropic": 16.4, "principal_values": [12.9, 13.0, 23.4]}], "localised_orbitals": [{"eV": 1.7, "spin": "up", "filling": 1.0, "share_on_the_near_atoms": 0.8, "largest_shares": {"Si139": 0.16, "Si145": 0.12, "Si109": 0.11, "Si129": 0.11}}, {"eV": 1.91, "spin": "down", "filling": 1.0, "share_on_the_near_atoms": 0.8, "largest_shares": {"Si129": 0.15, "Si139": 0.14, "Si109": 0.11, "Si145": 0.1}}, {"eV": 2.3, "spin": "up", "filling": 1.0, "share_on_the_near_atoms": 0.8, "largest_shares": {"Si129": 0.19, "Si145": 0.19, "Si109": 0.09, "C147": 0.07}}, {"eV": 3.58, "spin": "down", "filling": 0.0, "share_on_the_near_atoms": 0.7, "largest_shares": {"Si145": 0.18, "Si129": 0.14, "Si109": 0.09, "C147": 0.05}}], "included_correction_for_periodic_images_eV": 0.09, "near_atoms_angstrom": {"Si109": [-0.17, 0.58, -1.47], "Si139": [-1.52, 0.71, 0.56], "Si145": [1.62, 0.49, 0.78], "Si129": [0.02, -1.88, -0.07], "O228": [-1.22, 0.0, 2.04], "O215": [1.81, -0.24, 2.27], "C101": [1.47, -0.04, -2.55], "C147": [1.56, 2.4, 0.86], "C111": [-0.03, 2.49, -1.76], "C98": [-1.58, -0.05, -2.63], "C138": [-1.54, -2.49, 0.96], "C143": [1.56, -2.59, 0.79], "C140": [-1.56, 2.55, 0.93], "C136": [-3.17, 0.0, 0.05], "C107": [-0.02, -2.6, -1.82], "C133": [3.21, -0.05, 0.0], "Si173": [-1.33, -1.55, 2.56]}}, "change of HSE06's formation energy in a cell of twice the area, eV": -0.02, "higher_forms_without_the_electronic_search": {"r²SCAN": [{"eV_higher": 0.11, "net_spin_moment_mu_B": 1, "new_bonds_angstrom": {"Si109–Si145": 2.45}}, {"eV_higher": 1.41, "net_spin_moment_mu_B": 1, "new_bonds_angstrom": {"Si109–Si139": 2.56, "Si129–Si141": 2.38, "C143–Si145": 1.96}, "broken_bonds_angstrom": {"Si141–C143": 3.09}}]}}, {"charge": "−2", "formation_energy_eV": {"HSE06": 10.45, "HISS": 11.69, "r²SCAN": 9.7}, "in_HSE06": {"net_spin_moment_mu_B": 0, "atoms": [{"atom": "Si109", "bonds_angstrom": {"C111": 2.081, "C98": 2.116, "C101": 2.182, "Si139": 2.4, "Si145": 2.424, "Si129": 2.534}, "iao_charge": 0.47, "iao_charge_in_the_clean_stack": 1.06}, {"atom": "Si145", "bonds_angstrom": {"O215": 1.684, "C133": 1.868, "C147": 1.878, "Si109": 2.424}, "bond_angles_degrees": [98.1, 100.5, 107.7, 110.5, 113.7, 126.8], "iao_charge": 0.89, "iao_charge_in_the_clean_stack": 1.28}, {"atom": "Si139", "bonds_angstrom": {"O228": 1.671, "C136": 1.873, "C140": 1.877, "Si109": 2.4}, "bond_angles_degrees": [102.2, 104.1, 105.6, 106.1, 114.6, 124.8], "iao_charge": 0.89, "iao_charge_in_the_clean_stack": 1.28}, {"atom": "Si129", "bonds_angstrom": {"C107": 1.869, "C143": 1.918, "C138": 1.982, "Si109": 2.534}, "bond_angles_degrees": [91.4, 104.3, 106.1, 113.2, 119.8, 120.8], "iao_charge": 0.54, "iao_charge_in_the_clean_stack": 1.04}], "distances_across_the_defect_angstrom": {"Si109–Si139": 2.4, "Si109–Si145": 2.42, "Si109–Si129": 2.53, "Si139–Si129": 3.11, "Si145–Si129": 3.12, "Si145–Si139": 3.15}, "new_bonds_angstrom": {"Si109–Si129": 2.53, "Si109–Si139": 2.4, "Si109–Si145": 2.42}, "largest_move_of_a_host_atom_angstrom": {"within 5 Å": 0.62, "beyond": 0.14}, "localised_orbitals": [{"eV": 2.39, "spin": "both", "filling": 1.0, "share_on_the_near_atoms": 0.8, "largest_shares": {"Si139": 0.19, "Si109": 0.14, "C101": 0.1, "Si129": 0.09}}, {"eV": 2.47, "spin": "both", "filling": 1.0, "share_on_the_near_atoms": 0.8, "largest_shares": {"Si145": 0.16, "Si129": 0.16, "Si109": 0.13, "C98": 0.07}}], "included_correction_for_periodic_images_eV": 0.35, "near_atoms_angstrom": {"Si109": [-0.04, 0.45, -1.18], "Si145": [1.58, 0.65, 0.61], "Si139": [-1.57, 0.72, 0.65], "Si129": [-0.06, -1.87, -0.18], "O228": [-1.4, 0.01, 2.15], "O215": [1.54, -0.15, 2.09], "C98": [-1.55, -0.06, -2.57], "C111": [-0.03, 2.46, -1.72], "C101": [1.53, -0.07, -2.6], "C143": [1.49, -2.54, 0.73], "C138": [-1.58, -2.48, 0.94], "C147": [1.58, 2.51, 0.87], "C140": [-1.58, 2.57, 0.96], "C136": [-3.2, 0.02, 0.06], "C133": [3.21, -0.02, -0.01], "C107": [-0.04, -2.65, -1.88], "Si173": [-1.41, -1.56, 2.56]}}, "change of HSE06's formation energy in a cell of twice the area, eV": -0.03, "higher_forms_without_the_electronic_search": {"r²SCAN": [{"eV_higher": 0.3, "net_spin_moment_mu_B": 0, "new_bonds_angstrom": {"Si109–Si139": 2.42, "Si129–Si139": 2.47, "Si139–Si145": 2.42}, "broken_bonds_angstrom": {"C136–Si139": 2.33}}, {"eV_higher": 0.34, "net_spin_moment_mu_B": 0, "new_bonds_angstrom": {"Si109–Si145": 2.43, "Si129–Si145": 2.49, "Si139–Si145": 2.43}, "broken_bonds_angstrom": {"C133–Si145": 2.32}}, {"eV_higher": 1.36, "net_spin_moment_mu_B": 0, "new_bonds_angstrom": {"Si109–Si139": 2.46, "Si145–Si146": 2.36}}]}}], "to_add_to_HSE06's_formation_energies_eV": {"with C from 4H-SiC that is in equilibrium with the element Si": -0.55}, "charges_tried_and_not_held": {"HSE06": {"−3": "an electron lay in the stack's own empty states, wholly or in part"}, "r²SCAN": {"+4": "a hole lay in the stack's own filled states, wholly or in part", "+3": "a hole lay in the stack's own filled states, wholly or in part", "−4": "the charge or a change of bonds went elsewhere in the stack"}}, "agreement_of_the_functionals": {"formation_energies_of_one_sign": "5 of 5"}, "run_times": ["r²SCAN relaxation in our DFT code, 63 runs (264 to 265 atoms): 40 to 983 s each on 16 vCPUs (AMD EPYC, AMD EPYC 9755, Intel Xeon, Intel Xeon 6975P-C, Intel Xeon Platinum 8488C).", "search of the defect's forms with the learned potential PET-MAD, 2 runs (264 atoms): 376 to 604 s each on 16 vCPUs (AMD EPYC, Intel Xeon).", "r²SCAN single point with a search for lower states in our DFT code, 7 runs (264 to 265 atoms): 95 to 480 s each on 16 vCPUs (AMD EPYC, Intel Xeon, Intel Xeon 6975P-C).", "r²SCAN rough single points on the proposed forms in our DFT code, 8 runs (264 atoms): 78 to 171 s each on 16 vCPUs (AMD EPYC, AMD EPYC 9755, Intel Xeon, Intel Xeon 6975P-C).", "relaxations with a learned potential, and not DFT, 12 runs (264 atoms): 4 to 18 s each on one shared H100.", "r²SCAN single point with a search for lower states in our DFT code, 2 runs (264 atoms): 10 to 12 s each on one H100.", "HSE06 relaxation in our DFT code, 3 runs (264 to 265 atoms): 244 to 1,010 s each on 16 vCPUs (AMD EPYC).", "HSE06 single point with a search for lower states in our DFT code (265 atoms): 29 s on one H200.", "HSE06 relaxation in our DFT code, 12 runs (264 to 530 atoms): 13 to 67 s each on one H100.", "HSE06 single point with a search for lower states in our DFT code, 11 runs (264 atoms): 29 to 97 s each on one H100.", "HSE06 single point with a search for lower states in our DFT code, 2 runs (264 atoms): 492 to 808 s each on 32 vCPUs (AMD EPYC).", "HISS single point with a search for lower states in our DFT code, 6 runs (264 to 265 atoms): 43 to 60 s each on one H100.", "TASK single point with a search for lower states in our DFT code, 5 runs (264 atoms): 10 to 14 s each on one H100.", "TASK single point with a search for lower states in our DFT code (265 atoms): 78 s on 16 vCPUs (AMD EPYC).", "r²SCAN relaxation in our DFT code (265 atoms): 10 s on one H100."]}